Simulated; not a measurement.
{"formula": "Co2Nb2O7", "space_group": "C2/m", "property": "band gap and magnetic moments under pressure", "method": {"name": "r²SCAN+U (U = 2.3 eV on Co), from cells of slightly less and more volume with the shape and atoms relaxed, at 0 K", "program": "dft", "known_error": "In our tests of r²SCAN on nine mostly stiff crystals without moments, the gap's dE/d ln V was on average 1.0 eV from the measured one and its dE/dP 7 meV per GPa, though a soft crystal's error per GPa can be many times that, and those tests say nothing of a magnet's slopes."}, "notes": ["The remaining notes are on the crystal's structure and ground state.", "In our tests on oxides, the gap in r²SCAN with a U missed measured ones by 0.5 eV on average, and was about as often too wide as too narrow.", "r²SCAN+U can choose the wrong magnetic order, or give one to a crystal that really has none."], "caution": "Some of these results are doubtful; see the notes after them.", "structure": {"cell": {"a": 6.656, "b": 8.522, "c": 5.285, "beta": 101.14}, "sites": [["Co", "4g", 0, 0.3108, 0], ["Nb", "4i", 0.2558, 0, 0.3997], ["O", "2c", 0, 0, 0.5], ["O", "4i", 0.4404, 0, 0.7295], ["O", "8j", 0.227, 0.1825, 0.2118]], "relaxed_in": "r²SCAN+U (U = 2.3 eV on Co)", "starting_structure": "a guess, made by putting other elements into a known structure and scaling its cell"}, "values": {"gap_slope_with_pressure_meV_per_GPa": -24.6, "gap_slope_with_log_volume_eV": 2.2, "least_direct_gap_slope_with_log_volume_eV": 1.82, "log_moment_slope_with_log_volume": 0.04, "hydrostatic_bulk_modulus_GPa": 89.2}, "ground_state": {"method": "r²SCAN+U", "program": "dft", "energy_above_hull_meV_per_atom": 84, "band_gap_eV": 2.9, "magnetic_order": "antiferromagnetic"}, "notes_on_the_results": {"notes": ["With 2% less and more volume (steps of 0.02 in ln V), and the shape and atoms relaxed, in the same magnetic order, the pressure changes by +1.74 and −1.83 GPa, which is a bulk modulus of 89.2 GPa. Each 1% of volume changes a by 0.01%, b by 0.81% and c by 0.27%, and the angles too.", "The r²SCAN+U gap changes by −48 meV when squeezed and by +40 meV when stretched, so dE/d ln V is 2.20 eV and dE/dP is −24.6 meV per GPa.", "The least direct gap changes by −33 meV when squeezed and by +40 meV when stretched, so its dE/d ln V is 1.82 eV and its dE/dP is −20.4 meV per GPa.", "The integral of the spin density's size, which is 0.53 μB per atom, changes by −0.08% when squeezed and by +0.09% when stretched, so d ln m/d ln V is 0.04.", "A small strain leads to a lower energy, so the structure may be unstable, and these results are for it with its symmetry kept."]}, "run_times": {"this_property": ["r²SCAN+U relaxation in a fixed cell, 9 runs (22 atoms, 120 k-points, spin-polarised): from 31 s (3 steps) to 59 s (6 steps) on 16 vCPUs (AMD EPYC), summing to 6.1 min.", "r²SCAN+U single point with band energies, 3 runs (22 atoms, 120 k-points, spin-polarised): from 27 s to 32 s (both of those: bands at 48 k-points) on 16 vCPUs (AMD EPYC), summing to 88 s.", "Together these used 2.0 vCPU-hours."]}}